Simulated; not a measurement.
{"formula": "KCuO", "space_group": "I4/mmm", "property": "refractive index and optical absorption", "method": {"name": "r²SCAN by independent particles, moved to HSE06's gap, without excitons, local fields, phonons or spin–orbit coupling", "program": "dft", "known_error": "In our tests on 54 crystals with direct gaps over 1.2 eV, it missed the refractive index measured below the gap by 3% on average, while Abbe numbers were about a quarter too high, and absorption near the edge was often only half the measured."}, "notes": ["The onsets share the error of HSE06's gap. In our tests on 80 compounds of Cu or Ag, HSE06 missed the measured gap by 0.35 eV on average, and was usually too narrow.", "The remaining notes are on the crystal's structure and ground state.", "r²SCAN puts Cu's and Ag's filled d levels too high, so such a compound's gap is typically 0.8 to 1.5 eV too narrow, and can close."], "values": {"refractive_index_at_long_wavelengths": 1.88, "electronic_permittivity": 3.52, "refractive_index_at_589_nm": 1.97, "refractive_index_at_589_nm_by_polarisation": {"across c": 2.02, "along c": 1.86}, "birefringence_at_long_wavelengths": 0.124, "birefringence_at_589_nm": 0.165, "abbe_number": 12, "onset_of_direct_absorption_at_1_per_μm_eV": 3.1, "onset_above_band_gap_eV": 0.2, "onset_of_direct_absorption_at_10_per_μm_eV": 3.95, "direct_absorption_at_589_nm_per_μm": 0, "efficiency_of_an_ideal_solar_cell_0.5_μm_thick_by_direct_absorption_percent": 3.3}, "structure": {"cell": {"a": 9.247, "c": 5.486}, "sites": [["K", "8i", 0.3105, 0, 0], ["Cu", "8h", 0.3608, 0.3608, 0], ["O", "8j", 0.2218, 0.5, 0]], "relaxed_in": "r²SCAN", "starting_structure": "a calculated one from the Materials Project"}, "ground_state": {"method": "r²SCAN", "program": "dft", "energy_above_hull_meV_per_atom": 0, "magnetic_order": "none"}, "notes_on_the_results": {"notes": ["Every transition is moved up by 1.22 eV, which makes the least direct gap 2.92 eV, as in HSE06. The band gap in HSE06 is 2.90 eV, and without phonons nothing is absorbed between the two.", "The transition across r²SCAN's least direct gap, at Γ, is forbidden or nearly so: its Kane energy 2|p|²/m is under 0.01 eV. The first transition at that point whose mean Kane energy is 1 eV or more lies 0.18 eV higher.", "Some polarisation reaches 1 per μm at 3.09 eV, and at 3.71 eV all of them do, a spread of 0.62 eV. By axis, it is first reached at 3.09 eV across c and 3.71 eV along c.", "Up to 10 eV, the mean ε₂, smoothed by 0.1 eV, has peaks of 4.5 at 5.2 eV and 3.2 at 8.1 eV.", "Sunlight (AM1.5G) offers 2.5 mA/cm² above the band gap of 2.90 eV, of which a film 500 nm thick on a mirror, with no reflection at its front, absorbs 1.4. With only the radiative loss of a perfect absorber with that gap, a film's efficiency would be 3.3%.", "The remaining notes are on the crystal's structure and ground state.", "The crystal's relaxation began in space group I-4m2 with 12 atoms in the primitive cell, and ended within 0.03 Å of the higher symmetry of space group I4/mmm."]}, "run_times": {"this_property": ["HSE06 single point with band energies (12 atoms, 45 k-points, bands at 7 k-points): 37 s on 16 vCPUs (AMD EPYC).", "r²SCAN single point with independent-particle optics, 2 runs (12 atoms, 81 k-points): 19 s (1 k-point for the optics, 20 empty bands) and 2.7 min (46 empty bands, k·p interpolation between the k-points) on 4 vCPUs (AMD EPYC).", "Together these used 22 vCPU-minutes."]}}